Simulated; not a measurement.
{"formula": "Tl5PuTe4", "space_group": "C2/m", "property": "band gap", "method": {"name": "HSE06, without phonons or spin–orbit coupling", "program": "dft", "known_error": "We have no test on such magnets, and in our tests on four magnetic dioxides of actinides HSE06 missed the measured gap by 0.3 eV on average."}, "notes": ["Whether the gap is direct is judged in the zone of the magnetic cell, which is twice as large as the crystal's primitive cell and folds its bands.", "Spin–orbit coupling, which is left out, may narrow or close this gap.", "In our tests on 202 insulators with thallium, it took 0.15 eV off the gap in the median, and up to 1.0.", "HSE06 with spin–orbit coupling isn't set up here for magnets.", "The remaining notes are on the crystal's structure and ground state.", "A partly filled 5f shell has several states in r²SCAN, and a calculation can end in one that is up to 0.1 eV per atom above the lowest, with another gap and another ranking of the magnetic orders.", "The ground state's band edges weren't searched for again with spin–orbit coupling, so its gap with that may be too wide. The ground state's two gaps alone don't show whether spin–orbit coupling has inverted the bands.", "r²SCAN+rVV10 can choose the wrong magnetic order, or give one to a crystal that really has none."], "caution": "The crystal's structure or ground state is in some doubt; see the notes after the results.", "structure": {"cell": {"a": 18.15, "b": 4.688, "c": 8.865, "beta": 112.91}, "sites": [["Tl", "2a", 0, 0, 0], ["Tl", "4i", 0.2687, 0, 0.3796], ["Tl", "4i", 0.3617, 0, 1.0018], ["Pu", "2c", 0, 0, 0.5], ["Te", "4i", 0.1677, 0, 0.786], ["Te", "4i", 0.4432, 0, 0.672]], "relaxed_in": "r²SCAN+rVV10", "starting_structure": "a calculated one from the Alexandria database"}, "values": {"band_gap_eV": 0.63, "gap_type": "indirect", "least_direct_gap_eV": 0.81, "band_gap_with_spin_orbit_eV": null}, "ground_state": {"method": "r²SCAN+rVV10", "program": "dft", "energy_above_hull_meV_per_atom": 33, "band_gap_eV": 0.51, "band_gap_with_spin_orbit_eV": 0.24, "magnetic_order": "antiferromagnetic"}, "notes_on_the_results": {"notes": ["The remaining notes are on the crystal's structure and ground state.", "The ground state's moments on plutonium are the spins alone, without the orbital moments that spin–orbit coupling brings. The real moments on plutonium, and their order, may be quite different, or they may vanish."]}, "run_times": {"this_property": ["HSE06 single point with band energies, 2 runs (20 atoms, 12 k-points, bands at 6 k-points, spin-polarised): 30 to 48 min each on 32 vCPUs (Intel Xeon).", "PBEsol+U single point, 2 runs (20 atoms, 8 k-points, spin-polarised): 27 s to 3.9 min each on 4 vCPUs (Intel Xeon).", "PBEsol+U search for the lowest filling of the orbitals (20 atoms, 8 k-points, spin-polarised, light settings): 4.5 min on 4 vCPUs (Intel Xeon).", "Together these used 42 vCPU-hours."]}}